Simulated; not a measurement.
{"formula": "HfTi3C2S2", "space_group": "P3m1", "property": "relaxed structure and formation energy", "method": {"name": "r²SCAN", "program": "dft", "known_error": "On compounds other than oxides and halides in our tests, it missed measured formation enthalpies by 0.06 eV per atom and volumes by 1.6% on average. Its competing phases and elements may have used any of our builds. Put on one zero, their energies agreed within 0.13 meV per atom in nine of ten, but about one magnetic run in fifty ended in another state."}, "notes": ["A learned potential took the relaxation's first steps, and DFT finished it. No distortion of lower symmetry was looked for, except any that an order of spins or orbitals brings, so the crystal may be unstable against one.", "The values with spin–orbit coupling rest on a further run, with no atom moved. All the others leave it out.", "The hull is built from a list of measured and predicted phases of these elements, in the same method. Most of those were relaxed by a learned potential and then loosely by DFT, which in a few left the potential's cell as it was.", "In our tests the cohesive energies of 22 transition metals missed by 0.4 eV per atom on average, and a compound carries its elements' errors in proportion.", "The states at the Fermi level are averaged over about 0.1 eV.", "A label such as Ti1 counts that element's sites, in the structure's order.", "Our list of phases has no other structure of this formula, so none was compared."], "values": {"formation_energy_eV_per_atom": -1.428, "energy_above_hull_meV_per_atom": 15, "cohesive_energy_eV_per_atom": 6.62, "band_gap_eV": 0.0, "states_at_fermi_level_per_eV_per_atom": 0.2, "unenhanced_sommerfeld_coefficient_mJ_per_K2_per_mol_of_atoms": 0.48, "density_g_per_cm3": 6.51, "volume_Å3_per_atom": 13.09, "magnetic_order": "none", "formation_energy_with_spin_orbit_eV_per_atom": -1.427, "band_gap_with_spin_orbit_eV": 0.0, "states_at_fermi_level_with_spin_orbit_per_eV_per_atom": 0.2, "dimensions_of_bonding": 3, "is_polar": true, "nearest_neighbours_Å": {"Ti–C": 2.17, "Hf–C": 2.25, "Ti–S": 2.52}, "neighbours": {"Hf": "3 C at 2.25 Å, 3 S at 2.62 Å, 4 Ti (3 at 3.00 and 1 at 3.52 Å) and 6 Hf at 3.26 Å [HfC₃S₃ octahedron, angles 77 to 95°]", "Ti1": "3 C at 2.17 Å, 3 S at 2.54 Å, 9 Ti (3 at 2.88 and 6 at 3.26 Å) and 1 Hf at 3.52 Å [TiC₃S₃ octahedron, angles 80 to 97°]", "Ti2": "3 C at 2.18 Å, 3 S at 2.52 Å and 10 Ti (3 at 2.88, 6 at 3.26 and 1 at 3.36 Å) [TiC₃S₃ octahedron, angles 80 to 97°]", "Ti3": "3 C at 2.18 Å, 3 S at 2.52 Å, 3 Hf at 3.00 Å and 7 Ti (6 at 3.26 and 1 at 3.36 Å) [TiC₃S₃ octahedron, angles 80 to 97°]", "C1": "6 Ti (3 at 2.17 and 3 at 2.18 Å)", "C2": "3 Ti at 2.18 Å and 3 Hf at 2.25 Å", "S1": "6 Ti at 2.52 Å", "S2": "3 Ti at 2.54 Å and 3 Hf at 2.62 Å"}, "lowest_mixture_of_other_formulas": [{"formula": "Ti2CS", "space_group": "P6_3/mmc", "share_of_atoms": 0.75, "formation_energy_eV_per_atom": -1.427, "structure_is_from": "the Materials Project"}, {"formula": "Hf2CS", "space_group": "P6_3/mmc", "share_of_atoms": 0.25, "formation_energy_eV_per_atom": -1.489, "structure_is_from": "the Materials Project"}], "energy_above_that_mixture_meV_per_atom": 15}, "structure": {"cell": {"a": 3.255, "c": 11.409}, "sites": [["Hf", "1a", 0, 0, 0], ["Ti", "1a", 0, 0, 0.3086], ["Ti", "1b", "1/3", "2/3", 0.5], ["Ti", "1b", "1/3", "2/3", 0.7947], ["C", "1c", "2/3", "1/3", 0.4037], ["C", "1c", "2/3", "1/3", 0.8913], ["S", "1a", 0, 0, 0.6476], ["S", "1b", "1/3", "2/3", 0.1594]], "relaxed_in": "r²SCAN", "before_relaxation": {"source": "a calculated one from the Open Quantum Materials Database", "space_group": "P3m1", "cell": {"a": 3.255, "c": 11.432}, "sites": [["Hf", "1a", 0, 0, 0], ["Ti", "1a", 0, 0, 0.3082], ["Ti", "1b", "1/3", "2/3", 0.4995], ["Ti", "1b", "1/3", "2/3", 0.794], ["C", "1c", "2/3", "1/3", 0.4032], ["C", "1c", "2/3", "1/3", 0.8911], ["S", "1a", 0, 0, 0.6467], ["S", "1b", "1/3", "2/3", 0.1594]]}}, "notes_on_the_results": {"notes": ["Through its 3 C and 3 S, Hf shares a face with 1 Ti, edges with 6 Hf and 3 Ti, and corners with 9 Ti. Through its 3 C and 3 S, Ti1 shares a face with 1 Hf, edges with 9 Ti, and corners with 6 Hf and 3 Ti (Ti–C–Ti 180°). Through its 3 C and 3 S, Ti2 shares a face with 1 Ti, edges with 9 Ti, and corners with 9 Ti (Ti–C/S–Ti 136 to 180°). Through its 3 C and 3 S, Ti3 shares a face with 1 Ti, edges with 3 Hf and 6 Ti, and corners with 3 Hf and 6 Ti (Ti–S–Ti 136°).", "The formation energy is relative to hcp Hf, ω-Ti (lower in r²SCAN than its usual form), graphite and orthorhombic S₈.", "No lower state came from starting with parallel spins.", "Its electrons could fill whole bands, but these overlap the next by at least 0.86 eV."]}, "run_times": {"relaxation_and_ground_state": ["The learned potential PET-MAD, first guess at the structure, which DFT may not use (8 atoms): 20 s on 4 vCPUs (AMD EPYC).", "r²SCAN single point, 5 runs (8 atoms): from 10 s (98 k-points, spin-polarised) to 20 s (363 k-points, spin-polarised, light settings) on 4 vCPUs (AMD EPYC), summing to 73 s.", "r²SCAN relaxation (8 atoms, 450 k-points, 6 steps): 10 s on 16 vCPUs (AMD EPYC).", "r²SCAN single point with band energies (8 atoms, 576 k-points, bands at 230 k-points): 10 s on 16 vCPUs (AMD EPYC).", "r²SCAN single point with density of states (8 atoms, 225 k-points, 1,800-point k-mesh for the density of states): 12 s on 4 vCPUs (AMD EPYC).", "r²SCAN+SOC single point with density of states (8 atoms, 225 k-points, 1,800-point k-mesh for the density of states): 24 s on 16 vCPUs (AMD EPYC).", "Together these used 19 vCPU-minutes."]}}